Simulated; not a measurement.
{"material": "amorphous Al₅₅Ca₂₆Si₁₉ oxide", "nominal_atomic_percent": {"Al": 22.31, "Ca": 10.55, "O": 59.43, "Si": 7.71}, "how_its_cells_were_made": "The learned potential PET-MAD-S 1.6 cooled 6 melts of about 99 atoms (starting temperature 3600 to 4200 K) at 79 to 92 K/ps, with its pressure corrected to DFT's, to 45% of their starting temperature, and then to 300 K in a few ps. VASP, in r²SCAN+rVV10 without spin, then relaxed each glass's atoms and volume at 0 K. Springs kept the hot anions from pairing. So fast a quench leaves more disorder than a real glass has, and the composition may really crystallise or unmix.", "cells": 6, "density": {"method": "The volume that VASP's r²SCAN+rVV10 gave after the learned potential's quench.", "known_error": "It was 4% from the measured density (root mean square) in 45 oxide glasses and dense films.", "g_per_cm3": 2.9}, "thermal_conductivity": {"method": "Calculated by the harmonic theory of Allen and Feldman, in r²SCAN+rVV10 without spin, by our plane-wave PAW DFT code. That relaxed each cell's atoms again at its volume, to 0.003 eV/Å, and found its force constants by perturbation theory, at 500 eV and Γ. They were interpolated to 4×4×4 wavevectors, with the long-ranged forces of the Born charges. A mode's diffusivity sums its couplings to the others by the heat flux, and we gave that sum's delta function a Gaussian's standard deviation of 1.4 meV, which is four spacings of the lower half of the modes. The modes have Bose–Einstein statistics, and the structure is frozen at every temperature. Anharmonicity, the long free paths of sound waves, any electrons' heat and a film's interfaces are left out.", "known_error": "It usually reads low, and it failed its check on films. For about 55 bulk oxide glasses at room temperature, it gave a median 0.8 of the measured value, and 0.65 to 1.1 for eight in ten. About a quarter of those were measured as diffusivities, which we multiplied by our own heat capacities. For 19 oxide and nitride films the median was 0.8 too, but that range was 0.5 to 1.6, and it predicted the changes between one laboratory's films no better than assuming none. In–Zn and In–Ga–Zn oxides read 0.45 to 0.75, and no oxide of Hf or Zr could be checked. Other temperatures are nearly unchecked, and the cold values can be much lower still, as Si₃N₄'s was at 100 K.", "numerical_tests": "In tests on three to fourteen oxide cells each, other k-points, a higher cutoff or HSE06 moved the value at 300 K by under 2%. Twice the atoms moved Al₂O₃'s by 2%, and SiO₂'s by −1 ± 8%. VASP's force constants, with our own sum, agreed within 3% in two cells.", "cautions": ["Some of these results are doubtful; see the notes after them."], "at_300_k_w_per_m_k": 1.08, "its_standard_error_over_the_cells": 0.02, "by_cell_at_300_k_w_per_m_k": {"1": 1.06, "2": 1.16, "3": 1.03, "4": 1.08, "5": 1.11, "6": 1.04}, "thermal_diffusivity_at_300_k_mm2_per_s": 0.491, "by_temperature_w_per_m_k": {"100 K": 0.503, "150 K": 0.729, "200 K": 0.887, "250 K": 0.999, "300 K": 1.08, "400 K": 1.18, "500 K": 1.24, "600 K": 1.28}, "notes_on_the_results": {"cautions": ["In cells 4 and 5, some interpolated modes away from Γ are imaginary, and are left out."]}}, "minimum_thermal_conductivity": {"method": "Cahill and Pohl's formula, for comparison, with the speeds of sound from Voigt's averages of VASP's r²SCAN+rVV10 elastic constants. For those a learned potential proposed how the ions follow a strain.", "known_error": "For about 75 oxides and nitrides, the value at 300 K was a median 1.0 times the measured one, and 0.7 to 1.6 for eight in ten. Such cells' Young's moduli average about a fifth under the measured ones, so the speeds are probably a tenth low.", "longitudinal_and_transverse_speeds_km_per_s": [6.45, 3.62], "at_300_k_w_per_m_k": 1.2, "at_high_temperature_w_per_m_k": 1.4}, "thermodynamics": {"method": "Our harmonic sums over the same r²SCAN+rVV10 modes of our DFT code, at constant volume.", "known_error": "They weren't checked against measurements. They leave out anharmonicity, expansion, the glass transition and the configurational entropy.", "heat_capacity_j_per_g_k": {"100 K": 0.266, "150 K": 0.429, "200 K": 0.564, "250 K": 0.672, "300 K": 0.758, "400 K": 0.878, "500 K": 0.953, "600 K": 1.0}, "vibrational_entropy_at_300_k_j_per_k_and_mole_of_atoms": 15.5, "zero_point_energy_mev_per_atom": 86.8}, "vibrations": {"method": "Our sums over the same harmonic r²SCAN+rVV10 modes and Allen–Feldman diffusivities of our DFT code, with the cells pooled. A participation ratio is 1 where all atoms share a mode's energy equally.", "known_error": "They weren't checked against measurements. In four cells of various glasses, VASP's wavenumbers agreed within about 5 cm⁻¹ (root mean square). So small a cell describes the lowest band poorly, and overstates a localised mode's participation ratio.", "columns": ["per cent of the modes", "their mean diffusivity in mm²/s", "per cent of the conductivity at 300 K", "their mean participation ratio at Γ", "per cent of the infrared intensity at Γ, by the Born charges of every cell"], "by_wavenumber_per_cm": {"0 to 100": [4.9, 0.918, 13.6, 0.29, 0.9], "100 to 200": [14.1, 0.648, 26.8, 0.39, 3.5], "200 to 300": [15.3, 0.569, 23.6, 0.47, 5.9], "300 to 400": [14.3, 0.463, 16.1, 0.49, 8.9], "400 to 500": [11.7, 0.377, 9.3, 0.44, 11.1], "500 to 600": [8.9, 0.265, 4.2, 0.36, 8.8], "600 to 700": [8.3, 0.265, 3.2, 0.31, 12.2], "700 to 800": [6.9, 0.189, 1.5, 0.21, 13.8], "800 to 900": [6.3, 0.168, 0.9, 0.14, 14.3], "900 to 1000": [5.3, 0.148, 0.5, 0.12, 11.7], "1000 to 1100": [3.4, 0.166, 0.3, 0.08, 7.0], "1100 to 1200": [0.7, 0.069, 0.0, 0.03, 1.8]}}, "dielectric_response": {"method": "Perturbation theory in r²SCAN+rVV10 by our DFT code, on a shifted 2×2×2 mesh, with the ions' part from the harmonic modes at Γ. One soft mode can dominate that part in a cell, so these are medians over every cell.", "known_error": "These weren't themselves checked against measurements. In 356 oxide cells both constants were a median 2% above those of a method in VASP, whose static constant erred by about 25% against measured oxides. That one was 1.6 to 1.8 times too high for five of nine films with much La or Zr, and only 0.4 to 0.6 of the four highest measured constants, those of Nb₂O₅, SrTa₂O₆, LaLuO₃ and a bismuth borate.", "electronic_dielectric_constant": 2.72, "static_dielectric_constant": 9.15, "mean_born_charges_e": {"Al": 2.65, "Ca": 2.36, "O": -1.81, "Si": 3.08}}, "run_times": ["r²SCAN+rVV10 relaxation, perturbation theory with a field and Allen–Feldman sums in our DFT code, 6 runs (96 to 101 atoms): 348 to 454 s each on 16 vCPUs (AMD EPYC)."]}